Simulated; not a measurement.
{"fragment": "TaBr5", "formula": "TaBr5", "covered_by": "N(CH3)2*, 6 in the cell, or 3.9 a nm²", "face": "TaSi₂(10-12)", "about": "Part of a network of reactions for the thermal atomic layer deposition of TaSi2 on itself. The slab was cut from the crystal at rev-vdW-DF2's lattice (a = 4.800, c = 6.586 Å), and is 7.6 Å thick, with its lowest 52% of atoms held and Si outermost. In rev-vdW-DF2 it had the lowest surface energy of 24 endings of 6 low-index faces that aren't polar, each in its smallest cell, at chemical potentials midway between those of the film's equilibria with its two neighbouring solids. In rev-vdW-DF2's tests of this slab with Cl, CO and an adatom, a finer k-mesh than the energies' moved an energy of adsorption by up to 0.009 eV (0.6%), a wider cell (where the site was the same) by 0.01 eV (0.7%), and more held layers by 0.06 eV (3.8%), where the percentages are of those energies' mean size.", "method": "Plane-wave PAW DFT in our DFT code. rev-vdW-DF2 made the structures and vibrations, from starts that learned potentials proposed, and r²SCAN+rVV10, optB88-vdW and RPBE are single points on those structures. optB88-vdW is close kin to rev-vdW-DF2, so their agreement shows little. RPBE has no dispersion, so it binds large fragments too weakly, to the slab and to each other. A star marks what is adsorbed. Energies are electronic, with no zero-point energy unless they say so. PET-MAD ran with D3 dispersion. The slab is Ta27Si60, with its lowest 45 atoms held, in a cell of 1.53 nm² by 30 Å, with a dipole correction. Its k-mesh is 2×2 shifted for structures and 3×3 shifted for energies, which are extrapolated from a Gaussian smearing of 0.2 eV. Each energy had a search for lower electronic states. rev-vdW-DF2's also tested for a magnet, and the other methods have spin only where it found one. In a bond or a structure the slab's atoms are marked (s) and the layer's (l), and z is from the slab's highest atom under the layer alone. Atoms count as bonded within 1.22 times the sum of their covalent radii plus 0.1 Å, and hollows of different stacking aren't told apart. Wavenumbers are with the slab held still, so by the reduced mass the stretch of a bond to one of its atoms is too low, by up to about half where that atom is much the lighter. The layer is held still too, so the stretch of a heavy atom's bond to one of its light atoms can be several times too low. The layer's copies are spectators, and whatever the equation names is added to them. Every structure has that same count, which stay whole on the slab but are arranged anew, and its energy is taken against the layer alone, as its own search arranged it, which needn't be the lowest way. What is added can squeeze the spectators into the rest of a small cell, which can cost more than on a wide face at this coverage. Only a metal atom that is added, bare or in a complex, may bond to spectators, and not if one of its ligands is their like. Any other bond to one counts as another species, and so as another step. Whether such a layer would form, or last at a process's temperature, isn't tested here.", "the_layer_alone_in_rev-vdW-DF2": {"copies_by_their_bonds": {"N to 1 Si and 1 Ta": 3, "N to 1 Si": 3}}, "known_errors": ["Against 9 binding energies of H, O and small molecules on Ru, Rh and Ir, derived from measurements, the mean absolute error was 0.33 eV (29% of the mean size) in rev-vdW-DF2, 0.49 (43%) in r²SCAN+rVV10, 0.33 (29%) in optB88-vdW and 0.29 (25%) in RPBE. In rev-vdW-DF2, all of them were too strong. RPBE's error is mostly that of NH₃ and two alkanes, which it binds too weakly or not at all. In rev-vdW-DF2, 7 differences between them of over 0.2 eV (0.61 on average) were 25% off, and 100% had the right sign. So rev-vdW-DF2 missed our pass mark (0.2 eV and 25%, with differences under 50% off and 85% right in sign). Trends between faces are barely tested. No measured case had a halogen, a precursor or a large ligand, or was on Mo or a compound.", "In all 26 whole reactions that were checked against tabulated enthalpies (of metal halides, carbonyls and RuO₄), all four methods put the way from the gaseous precursor to the film too far uphill, by a mean 1.6 to 1.9 eV a molecule (47% to 57% of the mean size). Their spread doesn't show this error, and how it's shared among the steps is unknown.", "That check is of clean faces. Among spectators only two values were checked, water's binding among O on Ru and CO's barrier to burning among O on Rh (with 0.44 of a layer, against the measured 0.5), and the mean absolute error was 0.18 eV (20% of the mean size) in rev-vdW-DF2, 0.33 (37%) in r²SCAN+rVV10, 0.18 (21%) in optB88-vdW and 0.27 (30%) in RPBE. These are too few for a pass.", "A lower arrangement may exist. A fragment that is no step's reactant has seldom had such a start.", "Of 161 random states and tops on covered faces, a search twice as long from another seed found one lower by over 0.1 eV for 29 (18%), by 1.12 eV at most, and only a higher one for 25. It found one for 1 of the 2 that had none.", "In 14 random cases with no spin in the narrower cells, VASP's r²SCAN+rVV10 gave the saddles' heights over their two ends within 0.008 eV of this program's on average (1.0% of their mean size), and 0.04 eV at worst."], "search": "The learned potential PET-MAD relaxed 56 starts, and then 32 changes to the lowest. The starts brought the free molecule down onto the layer or into a hole in it, or took its poses from the clean face, so a lower form may lie behind a barrier. One more had DFT's state on the clean face, held while the spectators settled. Some were set aside, as one of the slab's atoms left its site (5 starts); it broke up (3 starts). Another learned potential relaxed the lowest again. DFT relaxed 6 of the proposed structures.", "reaction": "TaBr5(g) → TaBr5*", "its_energy_eV": {"covered": {"rev-vdW-DF2": -0.71, "r²SCAN+rVV10": -0.78, "optB88-vdW": -0.94, "RPBE": 0.13, "range": "1.07 eV, 167% of their mean size (0.23 eV without RPBE)", "signs": "differ, but only by RPBE's"}, "clean": {"rev-vdW-DF2": -2.17, "r²SCAN+rVV10": -2.22, "optB88-vdW": -1.99, "RPBE": -0.33}}, "rise_from_the_clean_face_eV": {"rev-vdW-DF2": 1.46, "r²SCAN+rVV10": 1.44, "optB88-vdW": 1.05, "RPBE": 0.46, "range": "1.00 eV, 91% of their mean size (0.41 eV without RPBE)", "signs": "agree"}, "entrance": "PET-MAD pressed the molecule through the layer onto the slab and lifted it off in several ways, and DFT relaxed only the highest point of the lowest one or two, with the height of its centre held and springs that keep its bonds from stretching far, which can raise it. A point whose layer then moved by over 0.8 Å is passed over, so the easiest way in may be lower. It lay 5.4 Å from the slab, and at 0.80 eV against the free molecule in rev-vdW-DF2. It was still 1.2 Å above the layer there, so that energy probably comes from bending the molecule or rearranging the layer, which weren't told apart. It may be a real cost of getting ready to bind, or may be the search's. The layer moved by up to 0.6 Å in that relaxation, so a point further in may lie higher.", "in_rev-vdW-DF2": {"bonded": "it lies clear of the slab", "bonded_on_the_clean_face": "Ta to 4 Si and 2 Ta; Br to 1 Si (×2); Br to 1 Ta (×2)", "bonds_to_the_slab_Å": "none, and the nearest contact is 4.73 Å", "own_bonds_Å": {"Ta1–Br2": 2.46, "Ta1–Br3": 2.5, "Ta1–Br4": 2.45, "Ta1–Br5": 2.53, "Ta1–Br6": 2.43}, "bader_charge_e": -0.33, "bader_charges_e": {"Ta1": 2.03, "Br2": -0.46, "Br3": -0.49, "Br4": -0.46, "Br5": -0.52, "Br6": -0.43}, "work_function_eV": {"the_layer_alone": 3.4, "with_it": 4.46}, "moment_of_the_cell_μB": 0.36, "wavenumbers_cm-1": "7 8 15 21 26 35 43 48 88 92 105 105 113 179 218 227 252 263", "to_the_nearest_spectators_Å": ["Br2–H(l) 2.90", "Br2–H(l) 2.92", "Br5–H(l) 2.96"], "structure_Å": "Ta1 0.00 0.00 5.60; Br2 0.30 1.39 3.59; Br3 -2.26 1.03 5.94; Br4 -1.03 -2.22 5.44; Br5 2.27 -1.04 5.17; Br6 0.76 0.82 7.76; H(l) 3.03 1.54 2.62; H(l) -2.16 2.91 3.21; H(l) 1.27 -1.30 2.40"}, "notes": ["TaBr5* is bound differently on the clean face (Ta to 4 Si and 2 Ta; Br to 1 Si (×2); Br to 1 Ta (×2)), so the two faces' values are of unlike states."], "doubts": ["Some of these results are doubtful; see the notes after them."], "notes_on_the_results": {"doubts": ["On PET-MAD 6 of 56 starts of TaBr5* broke up, so it may split where it reaches the slab, as most of those starts put it in a ready hole in the layer. Its state is only the lowest that stayed whole.", "In rev-vdW-DF2 1 of 4 starts of TaBr5* on the clean face didn't stay as they were. The lowest of those became TaBr4* + Br*, 0.38 eV above the given state, which may be short-lived."]}, "run_times": ["a search for a fragment's layers with the learned potential PET-MAD (195 atoms): 5,855 s on 16 vCPUs (Intel Xeon).", "anneals by molecular dynamics, and relaxations with a learned potential, and not DFT (141 atoms): 106 s on one shared H100.", "relaxations with a learned potential, and not DFT, 2 runs (141 to 147 atoms): 1 to 2 s each on one shared H100.", "rev-vdW-DF2 relaxation of a slab in our DFT code, 10 runs (141 to 147 atoms): 194 to 1,934 s each on 16 vCPUs (AMD EPYC, Intel Xeon).", "rev-vdW-DF2 single point on a slab in our DFT code, with a search for lower electronic states, 3 runs (141 atoms): 65 to 1,121 s each on 16 vCPUs (AMD EPYC, Intel Xeon).", "a search for a fragment's poses with the learned potential PET-MAD (93 atoms): 1,384 s on 16 vCPUs (AMD EPYC).", "a search for a fragment's poses among spectators with the learned potential PET-MAD (147 atoms): 1,234 s on 16 vCPUs (Intel Xeon).", "a search for spectators' places around a held fragment with the learned potential PET-MAD (147 atoms): 450 s on 16 vCPUs (Intel Xeon).", "r²SCAN+rVV10 single point on a slab in our DFT code, with a search for lower electronic states (141 atoms): 300 s on 16 vCPUs (AMD EPYC).", "optB88-vdW single point on a slab in our DFT code, with a search for lower electronic states (141 atoms): 240 s on 16 vCPUs (Intel Xeon).", "RPBE single point on a slab in our DFT code, with a search for lower electronic states (141 atoms): 92 s on 16 vCPUs (Intel Xeon).", "rev-vdW-DF2 single point on a slab in our DFT code, with a search for lower electronic states, 2 runs (147 atoms): 382 to 697 s each on 32 vCPUs (Intel Xeon).", "rev-vdW-DF2 force constants of an adsorbate by finite differences in our DFT code (147 atoms): 3,246 s on 16 vCPUs (Intel Xeon).", "r²SCAN+rVV10 single point on a slab in our DFT code, with a search for lower electronic states, 2 runs (147 atoms): 853 to 1,043 s each on 32 vCPUs (Intel Xeon).", "optB88-vdW single point on a slab in our DFT code, with a search for lower electronic states, 2 runs (147 atoms): 464 to 1,067 s each on 32 vCPUs (AMD EPYC, Intel Xeon).", "RPBE single point on a slab in our DFT code, with a search for lower electronic states, 2 runs (147 atoms): 363 to 415 s each on 32 vCPUs (Intel Xeon).", "rev-vdW-DF2 relaxation with a molecule's height held in our DFT code, with the learned potential PET-MAD choosing the steps (147 atoms): 927 s on 16 vCPUs (Intel Xeon)."]}